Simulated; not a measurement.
{"title": "On bare α-Al₂O₃(0001), one Al atom takes 1 CH₃COO", "sort": "removal by an acid", "process": "A model of a step in thermal atomic layer etching. Materials and reagents are varied systematically, so this pair needn't be a known or workable etch.", "surface": "bare α-Al₂O₃(0001). The reacting atom is one of the top Al atoms, chosen for its low coordination. It starts with 3 O as neighbours.", "notation": "Each energy is that of its equation's right side less the left, so it's negative where energy is released. What isn't in square brackets is a gas.", "series": [{"series": "On oxides, a metal atom takes 1 CH₃COO", "what_changes": "the surface", "here": "bare α-Al₂O₃(0001)"}, {"series": "On bare α-Al₂O₃(0001), one Al atom takes 1 of an anionic ligand", "what_changes": "the ligand", "here": "CH₃COO"}, {"series": "On bare α-Al₂O₃(0001), one Al atom takes one CH₃COO after another", "what_changes": "their number", "here": 1}], "method": {"slab": "The slab was cut from the bulk crystal, with 4 Al–O₃–Al layers, of which the lowest is held. Its back is bare and relaxed. For this record DFT relaxed all but the 35 held atoms of the slab's 140 (Al₅₆O₈₄), in a periodic cell of 12.58 by 12.58 Å at 120° (1.37 nm²) that is 27.5 Å high.", "dft": "Plane-wave PAW DFT in our DFT code, with a cutoff of 570 eV (around which the plane waves fade out), the Γ point alone, Gaussian smearing of 0.02 eV and a dipole correction. Each gas is one molecule in a box, at the same cutoff. Structures were converged on r²SCAN+rVV10's own forces, to 0.03 eV/Å unless a doubt says otherwise, by our optimiser, in which a learned potential only chooses the next point. Each energy is then a single point with a search for lower electronic states, magnetic ones included. The values in HSE06-D3(BJ), rev-vdW-DF2, RPBE and ωB97M-V are such single points on r²SCAN+rVV10's structures, and not those methods' own minima or saddles. RPBE has no dispersion term, so can put a state that dispersion binds, as it does a large adsorbed molecule, far too high.", "search": "Each changed surface was searched with the potential PET-MAD-S 1.6, learned from r²SCAN without spin, with D3(BJ) added, in 480 relaxations from random starts, short hot dynamics, ligands placed anew, hops of anions and hops of protons. Only forms in which every ligand is whole and bonded to the reacting atom, and no other metal atom has moved by over 1.6 Å, were counted. Those counts include a deeper search, from new starts and with more moves of anions, for the surface with 1 CH₃COO on its Al atom and 1 H on its O atoms. Molecules' shapes and spins were searched with the learned potential OrbMol-v2. DFT relaxed the lowest one or few of each, and its own lowest is given. A lower form may exist."}, "known_errors": ["This sort missed our check against whether acetylacetone etches oxide powders continuously, a little or not at all, which tests only an order. Over 9 cases, the energy of an atom's whole removal from one flat face in r²SCAN+rVV10 put 7 of 20 like pairs (35%) in the measured order, where the mark was 75% and chance gives 50%. So these energies alone don't tell which oxides an acid etches. No other acid was tested. Split afterwards, 4 of 6 pairs of one valence were right, but only 3 of the other 14. The likely reason is that these energies lack the entropy of the gas that is used up, and so favour a metal that takes more ligands.", "A search with twice the effort and another seed led DFT to a form of one of the changed surfaces over 0.1 eV lower in 11 of 46 repeated cases (by up to 1.33 eV). Those repeats were made without any deeper search. On halides, slabs with 1.5 to 2.1 times the atoms changed 12 cases' energies by 0.076 eV on average (2.1% of their mean size), and by at most 0.22. VASP, on the same structures and where it found the same total moments, changed 26 cases' energies by 0.035 eV on average (1.3% of their mean size), and by at most 0.18. A finer k-mesh changed 24 cases' energies by 0.007 eV on average (0.2% of their mean size), and by at most 0.08.", "With two or more ligands on the atom, one search alone can miss a far lower form. ", "Molecules and crystals passed our check of the changes between like cases, against measured or tabulated enthalpies, which include the vibrations that these energies lack. r²SCAN+rVV10's mean errors, with their shares of the enthalpies' mean size, were 0.17 eV (5%) for 19 sublimations of halides, 0.10 eV (9%) for 13 gaseous dimers and adducts, 0.31 eV (33%) for 9 gas reactions that each exchange two to four F for Cl (half of it from InF₃ alone) and 0.33 eV (35%) for 4 reactions that form gaseous acetylacetonates. In the first two groups its values mostly lie above the enthalpies. On r²SCAN+rVV10's structures the four shares were 4, 8, 50 and 52% in HSE06-D3(BJ); 11, 10, 39 and 46% in rev-vdW-DF2; 43, 42, 41 and 53% in RPBE; 4, 5, 35 and 24% in ωB97M-V.", "Energies are electronic ones, extrapolated to no smearing, with no zero-point, thermal or entropy terms and no spin–orbit coupling. They hold for this slab and coverage, and the slab's size wasn't varied for this case.", "These are differences between minima. No barrier was calculated, nor any decomposition of the ligands, and each gas is the one written molecule, though some would condense or form larger ones."], "values": [{"quantity": "energy to take up the last ligand from its acid", "definition": "[the starting surface] + CH₃COOH → [the surface with 1 CH₃COO on its Al atom and 1 H on its O atoms]", "eV": {"r²SCAN+rVV10": -2.59, "HSE06-D3(BJ)": -2.49, "rev-vdW-DF2": -2.34, "RPBE": -1.8, "ωB97M-V": -2.49}, "agreement": "The 4 methods with dispersion agree on the sign, and span 0.25 eV, or 10% of r²SCAN+rVV10's value. RPBE, without dispersion, has the same sign as r²SCAN+rVV10."}], "states": {"about": "All of these are r²SCAN+rVV10's, unless a key names another method. An atom's number is its place in the cell, and a bonded neighbour is any atom within about 1.3 times the sum of the covalent radii. A slab's gap and edges are those of the whole thin slab at its k-points, surface states and underside included, so they aren't the material's own. The dipole is the whole cell's, and is positive where its positive end is on top. Numbers differ from state to state. Positions are those of the reacting atom, its ligands and their bonded neighbours, or of the atoms around a vacancy, with the vacuum along +z.", "each": [{"state": "the starting surface", "formula": "Al₅₆O₈₄", "bonded_neighbours_Å": {"Al139": "O130 1.69, O126 1.69, O118 1.69"}, "bonds_that_tie_it_to_the_surface_Å": {"Al139": [1.69, 1.69, 1.69]}, "bader_charges_e": {"Al139": 2.55}, "gap_eV": {"r²SCAN+rVV10": 5.37, "HSE06-D3(BJ)": 6.18}, "band_edges_from_the_vacuum_eV": {"r²SCAN+rVV10": {"highest_filled": -6.65, "lowest_empty": -1.28}, "HSE06-D3(BJ)": {"highest_filled": -7.37, "lowest_empty": -1.19}}, "dipole_e_Å": 0.01, "positions_Å": "O118 10.56 3.56 12.62; O126 8.71 5.81 12.62; O130 7.69 3.08 12.62; Al139 8.98 4.15 12.76"}, {"state": "the surface with 1 CH₃COO on its Al atom and 1 H on its O atoms", "formula": "Al₅₆C₂H₄O₈₆", "other_starts_relaxed_by_dft_lie_higher_by_eV": [0.18, 0.37, 0.39, 0.42], "bonded_neighbours_Å": {"Al139": "O126 1.70, O118 1.73, O141 1.79, O133 1.81", "H148": "O130 0.96"}, "bonds_that_tie_it_to_the_surface_Å": {"Al139": [1.7, 1.73, 1.81]}, "ligands'_bonds_to_metal_atoms_Å": ["CH₃COO: O141–Al139 1.79, O144–Al135 1.85"], "rise_from_its_starting_place_Å": 0.71, "bader_charges_e": {"Al139": 2.58, "O141": -1.39, "O144": -1.36, "sum over the ligands": -0.87}, "gap_eV": {"r²SCAN+rVV10": 4.14, "HSE06-D3(BJ)": 5.36}, "band_edges_from_the_vacuum_eV": {"r²SCAN+rVV10": {"highest_filled": -5.9, "lowest_empty": -1.75}, "HSE06-D3(BJ)": {"highest_filled": -6.66, "lowest_empty": -1.3}}, "dipole_e_Å": 0.52, "positions_Å": "O118 10.58 3.68 12.67; O126 8.76 5.79 12.64; O130 7.66 3.08 12.61; O133 11.28 6.16 12.59; Al135 12.57 7.24 13.16; Al139 10.09 5.13 13.47; O141 10.53 5.52 15.17; C142 11.43 6.30 15.64; C143 11.50 6.39 17.12; O144 12.24 6.98 14.96; H145 10.54 6.75 17.50; H146 11.65 5.39 17.54; H147 12.29 7.06 17.44; H148 8.39 3.70 12.59"}, {"state": "CH₃COOH", "formula": "C₂H₄O₂", "bonded_neighbours_Å": {"H1": "O2 0.97"}, "bader_charges_e": {"H1": 0.59, "O5": -1.23}}]}, "run_times": ["r²SCAN+rVV10 relaxation in our DFT code, with the learned potential PET-MAD choosing the steps, 6 runs (140 to 148 atoms): 36 to 146 s each on 16 vCPUs (AMD EPYC, Intel Xeon).", "r²SCAN+rVV10 single point in our DFT code, with a search for lower electronic states, 6 runs (140 to 148 atoms): 47 to 206 s each on 16 vCPUs (AMD EPYC, Intel Xeon).", "search for low forms with the learned potential PET-MAD and D3(BJ), 4 runs (142 to 148 atoms): 1,704 to 5,005 s each on 16 vCPUs (AMD EPYC, Intel Xeon).", "search for low forms with the learned potential PET-MAD and D3(BJ) (140 atoms): 2,277 s on 32 vCPUs (Intel Xeon).", "rev-vdW-DF2 single point in our DFT code, with a search for lower electronic states, 2 runs (140 to 148 atoms): 32 to 53 s each on 16 vCPUs (AMD EPYC).", "RPBE single point in our DFT code, with a search for lower electronic states, 2 runs (140 to 148 atoms): 20 to 35 s each on 16 vCPUs (AMD EPYC).", "HSE06-D3(BJ) single point in our DFT code, with a search for lower electronic states (140 atoms): 16 s on one H200.", "ωB97M-V single point in our DFT code, with a search for lower electronic states (140 atoms): 20 s on one H200.", "HSE06-D3(BJ) single point in our DFT code, with a search for lower electronic states (148 atoms): 17 s on one H100.", "ωB97M-V single point in our DFT code, with a search for lower electronic states (148 atoms): 34 s on one H100.", "search for a molecule's low forms with the learned potential OrbMol-v2 (8 atoms): 14 s on 8 vCPUs (Intel Xeon).", "r²SCAN+rVV10 relaxation of a molecule in our DFT code, with the learned potential OrbMol-v2 choosing the steps (8 atoms): 18 s on 16 vCPUs (AMD EPYC).", "r²SCAN+rVV10 single point of a molecule in our DFT code, with a search for lower electronic states (8 atoms): 40 s on 8 vCPUs (AMD EPYC).", "rev-vdW-DF2 single point of a molecule in our DFT code, with a search for lower electronic states (8 atoms): 25 s on 8 vCPUs (AMD EPYC).", "RPBE single point of a molecule in our DFT code, with a search for lower electronic states (8 atoms): 12 s on 8 vCPUs (AMD EPYC).", "HSE06-D3(BJ) single point of a molecule in our DFT code, with a search for lower electronic states (8 atoms): 28 s on 8 vCPUs (AMD EPYC).", "ωB97M-V single point of a molecule in our DFT code, with a search for lower electronic states (8 atoms): 117 s on 8 vCPUs (AMD EPYC)."]}